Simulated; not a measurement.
{"formula": "BaPtSn", "space_group": "C2/m", "property": "Bader charges", "method": {"name": "r²SCAN, with Bader's analysis of the density", "program": "our DFT code", "known_error": "In our tests on over 100 crystals, our DFT code's and VASP's mean charges of an element differed by 0.01 e in the median, and by about 0.3 e at most, in perchlorates, where our DFT code's match a calculation with all the electrons."}, "notes": ["A Bader charge is not an oxidation state: in a salt it's usually smaller, and in an alloy it also counts how the atoms share the space.", "Our own script averages the atoms' charges, and gives any maximum of the density on a bond between two like atoms of a non-metal or metalloid to those atoms.", "Electrons between the atoms, as in an electride, count as an atom's unless the density has a maximum there.", "The values leave out spin–orbit coupling."], "values": {"mean_charges_e": {"Ba": 1.28, "Pt": -1.17, "Sn": -0.11}, "mean_basin_volumes_Å3": {"Ba": 28.3, "Pt": 28.2, "Sn": 31.5}}, "structure": {"cell": {"a": 12.523, "b": 4.692, "c": 6.08, "beta": 99.7}, "sites": [["Ba", "4i", 0.1182, 0, 0.3278], ["Pt", "4i", 0.2044, 0, 0.8747], ["Sn", "4i", 0.3978, 0, 0.1662]], "relaxed_in": "r²SCAN", "starting_structure": "a calculated one from the Alexandria database"}, "ground_state": {"method": "r²SCAN", "program": "our DFT code", "energy_above_hull_meV_per_atom": 62, "magnetic_order": "none"}, "notes_on_the_results": {"notes": ["The remaining notes are on the crystal's structure and ground state.", "The crystal lies 62 meV per atom above another structure of this formula, one built by analogy with a form of BaPtGe, in space group P2_13."]}, "run_times": {"this_property": ["Our DFT code, r²SCAN single point with Bader charges (6 atoms, 576 k-points): 19 s on 4 vCPUs (AMD EPYC)."]}}